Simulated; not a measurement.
{"formula": "Ag2BeSiSe4", "space_group": "I-4", "property": "surface energy and band edges", "of": {"face": "(0 0 1)", "terminations": ["half a plane of AgBe, with 2 Se at 1.25 Å beneath it as cut", "half a plane of AgBe, with 2 Se at 1.25 Å beneath it as cut"]}, "method": {"name": "r²SCAN on a slab, with HSE06 for the band edges that are marked so", "program": "dft", "known_error": "In our tests on ten faces, ionisation energies were on average 0.4 eV off in HSE06 and 0.8 in r²SCAN, and up to 1.1 and 1.7 too low (MgO), and seven faces' affinities 0.3 and 0.4 eV off on average, and up to 0.9 and 1.2; the surface energy is untested."}, "notes": ["The band edges are the crystal's own, and leave out the face's states in the gap, which either side may hold.", "The cut leaves half of one plane on each side, and a face that ends in a whole plane can have very different values.", "The cut breaks 5.7 Ag–Se (2.65 Å) and 5.7 Be–Se (2.24 Å) bonds per nm², for the two new faces together.", "The slab's two sides end in the same planes, but their atoms may lie differently, so its energy and stress are their means, and any pair of numbers has one for each.", "The slab is bare and stoichiometric. A learned potential (PET-OMat) chose its cut and starting positions, from which r²SCAN relaxed it, with its middle held. A reconstruction may have been missed.", "The remaining notes are on the crystal's structure and ground state.", "r²SCAN puts Cu's and Ag's filled d levels too high, so such a compound's gap is typically 0.6 to 1.1 eV too narrow, and can close."], "caution": "Some of these results are doubtful; see the notes after them.", "structure": {"cell": {"a": 5.907, "c": 10.243}, "sites": [["Ag", "2a", 0, 0, 0], ["Ag", "2c", 0, 0.5, 0.25], ["Be", "2b", 0, 0, 0.5], ["Si", "2d", 0, 0.5, 0.75], ["Se", "8g", 0.1946, 0.2484, 0.6219]], "relaxed_in": "r²SCAN", "starting_structure": "a calculated one from the Alexandria database", "slab": {"atoms": 64, "thickness_A": 20.5, "surface_cell": {"a": 5.91, "b": 11.81, "gamma": 90.0}}}, "values": {"mean_surface_energy_J_per_m2": 0.49, "ionisation_energy_eV": [6.15, 6.07], "electron_affinity_eV": [4.26, 4.17], "ionisation_energy_hse06_eV": [6.54, 6.45], "electron_affinity_hse06_eV": [4.1, 4.01], "filled_surface_states_above_valence_top_eV": 0.44, "mean_tensile_surface_stress_averaged_over_directions_N_per_m": -0.2, "outer_atoms_move_out_from_slab_middle_A": [{"Ag": -1.27, "Be": -2.12}, {"Ag": -1.17, "Be": -2.12}]}, "ground_state": {"method": "r²SCAN", "program": "dft", "energy_above_hull_meV_per_atom": 17, "magnetic_order": "none"}, "notes_on_the_results": {"notes": ["Relaxing forms new Be–Se bonds of 2.22 Å in place of severed ones.", "It moves Be atoms by up to 2.3 Å, so the values are of a face that has rearranged, and may no longer end as it was cut."]}, "run_times": {"this_property": ["The learned potential PET-OMat, first guess at the structure, which DFT may not use (8 atoms): 16 s on 4 vCPUs (AMD EPYC).", "The learned potential PET-OMat, screening and relaxations of candidate slabs, 4 runs (at most 128 atoms): from 64 s (1 face) to 10 min (14 faces) on 16 vCPUs (AMD EPYC), summing to 15 min.", "r²SCAN single point, 24 runs: from 27 s (48 atoms, 6 k-points, cell with vacuum) to 5.7 min (96 atoms, 30 k-points, cell with vacuum) on 16 vCPUs (AMD EPYC), summing to 39 min.", "r²SCAN single point, 7 runs: from 16 s (8 atoms, 96 k-points) to 29 s (16 atoms, 36 k-points) on 4 vCPUs (AMD EPYC), summing to 2.5 min.", "r²SCAN relaxation in a fixed cell, 4 runs (cell with vacuum): from 67 s (48 atoms, 6 k-points, 7 steps) to 2.0 min (80 atoms, 4 k-points, 9 steps) on 16 vCPUs (AMD EPYC), summing to 6.3 min.", "r²SCAN single point with band energies, 2 runs (cell with vacuum): 3.3 min (80 atoms, 6 k-points, bands at 14 k-points) and 4.3 min (64 atoms, 8 k-points, bands at 22 k-points) on 16 vCPUs (AMD EPYC).", "r²SCAN single point with band energies (8 atoms, 4×4×4 k-mesh, bands at 1 k-point): 10 s on 4 vCPUs (AMD EPYC).", "HSE06 single point with band energies (8 atoms, 4×4×4 k-mesh, bands at 2 k-points): 20 s on 16 vCPUs (AMD EPYC).", "HSE06 single point, 2 runs (48 atoms, cell with vacuum): 59 min (4 k-points) and 65 min (6 k-points) on 16 vCPUs (AMD EPYC).", "Together these used 51 vCPU-hours.", "These runs were for 7 cuts of its faces together."]}}